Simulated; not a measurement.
{"formula": "ScCoBi", "space_group": "F-43m", "property": "magnetic ordering temperature, exchange couplings and magnons", "method": {"name": "r²SCAN linear response, with a classical Monte Carlo", "program": "The DFT code and UppASD 6.0.2"}, "notes": ["The spins are turned slightly, with all the electrons free to relax, and the energy is mapped on E = −Σ J e·e over pairs of unit vectors, so a positive J favours parallel spins.", "The model leaves out anisotropy, which can hold a collinear order against a small gain.", "The Curie–Weiss temperature is much rougher than an ordering temperature, and can have the wrong sign where couplings compete.", "A coupling's neighbours are the number of such pairs that an atom of its first site has, on average.", "The values leave out spin–orbit coupling.", "The remaining notes are on the crystal's structure and ground state.", "r²SCAN puts the magnetic metals Cr, Fe and Co too low in energy beside many of their compounds, so one that has been made can seem unstable, most of all where that element is among its competing phases.", "r²SCAN can give a metal moments that are too large, or that the real one lacks, and can choose the wrong order."], "caution": "Some of these results are doubtful; see the notes after them.", "values": {"neel_temperature_K": null, "mean_field_temperature_K": null, "curie_weiss_temperature_K": -27, "model_keeps_the_order": false, "magnon_bandwidth_meV": null, "mean_spins_with_what_they_induce_μB": {"Co": 0.92}, "chief_couplings": [{"pair": "Co–Co", "distance_Å": 4.42, "neighbours": 8, "spins": "opposed", "J_meV": -1.81}, {"pair": "Co–Co", "distance_Å": 4.42, "neighbours": 4, "spins": "parallel", "J_meV": -1.23}, {"pair": "Co–Co", "distance_Å": 6.25, "neighbours": 4, "spins": "parallel", "J_meV": 4.22}, {"pair": "Co–Co", "distance_Å": 6.25, "neighbours": 2, "spins": "opposed", "J_meV": -0.67}, {"pair": "Co–Co", "distance_Å": 7.65, "neighbours": 8, "spins": "parallel", "J_meV": -0.41}, {"pair": "Co–Co", "distance_Å": 7.65, "neighbours": 16, "spins": "half opposed", "J_meV": -0.13}, {"pair": "Co–Co", "distance_Å": 8.84, "neighbours": 12, "spins": "67% opposed", "J_meV": -0.16}, {"pair": "Co–Co", "distance_Å": 9.88, "neighbours": 24, "spins": "67% opposed", "J_meV": {"from": -0.08, "to": 0.2}}, {"pair": "Co–Co", "distance_Å": 11.69, "neighbours": 16, "spins": "parallel", "J_meV": 0.07}, {"pair": "Co–Co", "distance_Å": 11.69, "neighbours": 32, "spins": "half opposed", "J_meV": 0.01}]}, "structure": {"cell": {"a": 6.249}, "sites": [["Sc", "4a", 0, 0, 0], ["Co", "4c", 0.25, 0.25, 0.25], ["Bi", "4b", 0.5, 0.5, 0.5]], "relaxed_in": "r²SCAN", "starting_structure": "a calculated one from the Open Quantum Materials Database"}, "ground_state": {"method": "r²SCAN", "program": "dft", "energy_above_hull_meV_per_atom": 230, "magnetic_order": "antiferromagnetic"}, "notes_on_the_results": {"notes": ["In this calculation it is a metal.", "All of one atom's couplings add up to: Co +25.5 meV. In such a sum each counts as positive where it favours this order. The model fades them out between 12 and 24 Å, and each sum is of the faded ones, though the chief couplings are given whole. Pairs that the crystal's symmetry relates have different couplings in this order, which no Heisenberg model on a rigid lattice would give. One cause may be that the order strains the cell, so that the pairs' lengths differ from those listed by up to 0.03 Å. The couplings are therefore averaged for all but the magnons, and then add up to: Co +9.78 meV. In the model, parallel spins lie 8.3 meV per spin above this order, with the structure held.", "Cooled in UppASD, the model ends in another collinear order, 5.5 meV per spin below this order. That gain is 52.9% of the cooled state's energy. In that state the Co–Co pairs at 4.42 Å that are opposed in this order have a mean cosine of −0.01, and the Co–Co pairs at 4.42 Å that are parallel in this order have a mean cosine of −0.99.", "In a classical Monte Carlo (UppASD) the cooled state orders at 55 K, against 80 K in mean field. Since that state isn't the collinear order that was calculated, neither of its temperatures is given as a value. Couplings from small turns may not hold so far from the calculated order, so they suggest only that turning some spins would lower it. Moments this small change their size as they turn, which the model leaves out, so the temperatures may be wrong by a factor of two or more.", "The response is on a k-mesh of 432 points, with a smearing of 0.1 eV.", "A metal's distant couplings converge slowly. In our test on 142 metals of up to 16 atoms, by the force theorem, a k-mesh 1.5 times as fine, with the couplings faded out by 36 Å, changed the mean-field temperature by a median 1%. It changed those stiffnesses and magnon speeds that we would give as values by a median 3%, and one in ten by over 14%, and it reversed the order's stability against small turns in 9 of the metals.", "The remaining notes are on the crystal's structure and ground state.", "In its magnetic order, a distortion strains the crystal by up to 0.3%, which is averaged out in the structure that is given."]}, "run_times": {"this_property": ["r²SCAN single point (12 atoms, 75 k-points, spin-polarised, light settings): 21 s on 4 vCPUs (Intel Xeon).", "r²SCAN single point with exchange couplings (12 atoms, 432 k-points, spin-polarised): 10 min on 16 vCPUs (Intel Xeon).", "UppASD, classical Heisenberg Monte Carlo temperature scan with the model's ground state and spin waves (4 spins and 1,916 couplings per cell, supercells of some thousands of spins): 9.8 min on 2 vCPUs (AMD EPYC).", "Together these used 3.1 vCPU-hours."]}}